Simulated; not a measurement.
{"title": "Ta dissolved in RuAl", "series": ["Guests in RuAl, on the Al site", "Guests in RuAl, on the Ru site", "Ta in intermetallic compounds, on a host atom's site"], "method": "Plane-wave PAW DFT in our DFT code, in a neutral periodic cell of the ideal crystal, of fixed size, at 0 K, with no zero-point energy or spin–orbit coupling. The learned potential PET-MAD-S 1.6 proposed starting structures, and gives none of the values. r²SCAN relaxed them with quicker settings: a 2×2×2 k-mesh, a smearing of 0.2 eV, coarser grids, larger cores for a host's late metals, and plane waves that fade out around 390 eV. r²SCAN's energies are single points at those structures, on a 5×5×5 mesh (interpolated from a coarser one) with that cutoff at 450 eV and a search for lower electronic and magnetic states, and are extrapolated from a smearing of 0.1 eV to none. PBEsol, RPBE and optB86b-vdW gave single points on the coarse mesh, with spin only where r²SCAN has moments and with those structures stretched to each one's own lattice, and take r²SCAN's correction for the mesh. Tantalum has 13 valence electrons.", "definitions": "A solution energy is that of putting one guest atom in the crystal, and is positive where that costs energy. The guest comes from body-centred cubic Ta. A removed host atom goes to a reservoir at either of two limits. Each is where the host meets that pure element (hexagonal close-packed Ru; face-centred cubic Al) or, if that comes first, where the other element's vacancies cost nothing. Each method has its own limits, which are named as in r²SCAN. These are outer bounds, which ignore antisites, the host's other compounds and any that the guest would form. A relaxation volume is by how much the defect would swell a free crystal, from the cell's pressure. The strain energy is roughly what that swelling would take off the solution energy, and hasn't been taken off. A route's highest saddle includes the making of any vacancy, and so is its activation energy in equilibrium, along its easiest direction. Routes and sites that aren't listed aren't compared, and may be lower.", "known_errors": "These solution energies haven't been checked against measurements. In compounds, activation energies were on average 51% off the measured ones, and 9 of 10 were too high. That misses our mark for the values. In tests, a final mesh 1.6 times as dense moved 9 solution energies by 0.03 eV on average (0.9% of their size, and 0.06 eV at most). Cells of twice the size moved 15 solution energies by 0.05 eV on average (1.4% of their size, and 0.19 eV at most). VASP in our DFT code's place moved 9 solution energies by 0.01 eV on average (0.3% of their size, and 0.03 eV at most).", "doubts": ["Some of these results are doubtful; see the notes after them."], "host": {"name": "RuAl", "structure": "CsCl type", "space_group": "Pm-3m (221)", "r²SCAN lattice constants, Å": [2.983, 2.983, 2.983], "r²SCAN bulk modulus, GPa": 220, "supercell": "108 sites, at least 12.66 Å from their images", "formation energy, eV per atom": {"r²SCAN": -0.71, "PBEsol": -0.63, "RPBE": -0.63, "optB86b-vdW": -0.63}, "r²SCAN mean Bader charges, e": {"Ru": -2.12, "Al": 2.12}, "r²SCAN chemical potentials, in eV from the pure elements'": {"Ru-rich": {"Ru": 0.0, "Al": -1.42}, "Al-rich": {"Ru": -1.42, "Al": 0.0}}}, "sites": {"on the Ru site": {"solution energy, eV": {"against pure Ru": {"r²SCAN": 0.52, "PBEsol": 0.69, "RPBE": 0.59, "optB86b-vdW": 0.63}, "Ru-rich": {"r²SCAN": 0.52, "PBEsol": 0.69, "RPBE": 0.59, "optB86b-vdW": 0.63}, "Al-rich": {"r²SCAN": -0.9, "PBEsol": -0.56, "RPBE": -0.68, "optB86b-vdW": -0.63}}, "agreement": "r²SCAN, PBEsol, RPBE and optB86b-vdW put its value against pure Ru from 0.52 to 0.69 eV, a spread of 33% of r²SCAN's value.", "in r²SCAN": {"guest's nearest atoms' distances, Å": {"Al": [2.77, 2.77, 2.77, 2.77, 2.77, 2.77, 2.77, 2.77], "Ru": [2.82, 2.82, 2.83, 2.83, 2.84, 2.84]}, "guest's Bader charge, e": 0.79, "guest's Bader volume, Å³": 15.0, "guest's moment, μB": 0.0, "relaxation volume, Å³": 7.1, "those distances in the perfect crystal, Å": {"Al": [2.58, 2.58, 2.58, 2.58, 2.58, 2.58, 2.58, 2.58], "Ru": [2.98, 2.98, 2.98, 2.98, 2.98, 2.98]}, "guest's distance from the site, Å": 0.01, "largest move of a host atom, Å": 0.19, "strain energy of the fixed cell, eV": 0.02, "atoms around the guest (x y z from it, Å)": "Al -1.60 -1.59 1.60; Al 1.60 -1.59 1.60; Al -1.60 -1.59 -1.61; Al 1.60 -1.59 -1.60; Al -1.59 1.61 1.60; Al 1.60 1.60 1.59; Al -1.59 1.60 -1.60; Al 1.60 1.60 -1.60; Ru 0.00 -2.82 0.00; Ru -2.82 0.01 0.00; Ru 2.83 0.01 0.00; Ru 0.00 0.01 2.83; Ru 0.00 2.84 0.00; Ru 0.00 0.01 -2.84"}}, "on the Al site": {"solution energy, eV": {"against pure Al": {"r²SCAN": -0.56, "PBEsol": -0.44, "optB86b-vdW": -0.45}, "Ru-rich": {"r²SCAN": -1.98, "PBEsol": -1.7, "RPBE": -1.73, "optB86b-vdW": -1.71}, "Al-rich": {"r²SCAN": -0.56, "PBEsol": -0.44, "optB86b-vdW": -0.45}}, "in r²SCAN": {"guest's nearest atoms' distances, Å": {"Ru": [2.62, 2.62, 2.62, 2.62, 2.62, 2.62, 2.62, 2.62], "Al": [3.0, 3.0, 3.0, 3.0, 3.0, 3.0]}, "guest's Bader charge, e": 1.42, "guest's Bader volume, Å³": 11.9, "guest's moment, μB": 0.0, "relaxation volume, Å³": 5.3, "those distances in the perfect crystal, Å": {"Ru": [2.58, 2.58, 2.58, 2.58, 2.58, 2.58, 2.58, 2.58], "Al": [2.98, 2.98, 2.98, 2.98, 2.98, 2.98]}, "guest's distance from the site, Å": 0.0, "largest move of a host atom, Å": 0.04, "strain energy of the fixed cell, eV": 0.01, "atoms around the guest (x y z from it, Å)": "Ru 1.51 -1.51 1.52; Ru 1.51 1.51 -1.52; Ru 1.51 1.51 1.52; Ru 1.51 -1.51 -1.52; Ru -1.51 1.51 1.52; Ru -1.52 -1.51 1.52; Ru -1.51 1.51 -1.52; Ru -1.51 -1.51 -1.52; Al 3.00 0.00 0.00; Al 0.00 -3.00 0.00; Al 0.00 3.00 0.00; Al -3.00 0.00 0.00; Al 0.00 0.00 3.00; Al 0.00 0.00 -3.00"}}}, "compared": {"Ru-rich": {"lowest of these sites": {"r²SCAN": "Al site", "PBEsol": "Al site", "RPBE": "Al site", "optB86b-vdW": "Al site"}, "each route's highest saddle over the guest on its lowest site, eV": {"by Ru vacancies": {"r²SCAN": 6.22, "PBEsol": 6.29, "RPBE": 5.85, "optB86b-vdW": 6.03}, "by Al vacancies": {"r²SCAN": 6.67, "PBEsol": 6.64, "RPBE": 6.07, "optB86b-vdW": 6.39}}, "lowest of these routes": {"r²SCAN": "by Ru vacancies", "PBEsol": "by Ru vacancies", "RPBE": "by Ru vacancies", "optB86b-vdW": "by Ru vacancies"}}, "Al-rich": {"lowest of these sites": {"r²SCAN": "Ru site", "PBEsol": "Ru site", "RPBE": "Ru site", "optB86b-vdW": "Ru site"}, "each route's highest saddle over the guest on its lowest site, or in a pair with a vacancy where that lies lower, eV": {"by Ru vacancies": {"PBEsol": 2.86, "RPBE": 2.58, "optB86b-vdW": 2.69}, "by Al vacancies": {"r²SCAN": 8.89, "PBEsol": 8.23, "RPBE": 7.88, "optB86b-vdW": 8.07}}, "such a pair's depth under the lowest site, with its vacancy paid for and with no clusters, eV": {"on Ru sites": {"PBEsol": 0.22, "RPBE": 0.32, "optB86b-vdW": 0.24}}, "lowest of these routes": {"r²SCAN": "by Ru vacancies", "PBEsol": "by Ru vacancies", "RPBE": "by Ru vacancies", "optB86b-vdW": "by Ru vacancies"}}}, "notes_on_the_results": {"doubts": ["The route by Ru vacancies has doubts, which its own record lists.", "The route by Al vacancies has doubts, which its own record lists."]}, "run_times": ["r²SCAN relaxation of the perfect supercell, in our DFT code (108 atoms): 33 s on 16 vCPUs (AMD EPYC).", "r²SCAN single points at the full cutoff, on the fine mesh with a search for lower electronic states, and on the coarse mesh, in our DFT code, 3 runs (108 atoms): 963 to 1,521 s each on 16 vCPUs (AMD EPYC).", "single points in PBEsol, RPBE, optB86b-vdW, in our DFT code, 3 runs (108 atoms): 70 to 151 s each on 8 vCPUs (AMD EPYC).", "relaxations of a reference crystal or molecule in each functional, in our DFT code, 8 runs (1 to 4 atoms): 5 to 14 s each on 8 vCPUs (AMD EPYC).", "a search for single sites' forms with the learned potential PET-MAD-S 1.6, which only proposes structures, 2 runs (108 atoms): 69 to 95 s each on 4 vCPUs (AMD EPYC).", "r²SCAN relaxations of one site, in our DFT code, 2 runs (108 atoms): 91 to 120 s each on 8 vCPUs (AMD EPYC, Intel Xeon)."]}